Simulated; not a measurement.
{"formula": "Tl3Tb2ErSe6", "space_group": "C2/m", "property": "Bader charges", "method": {"name": "r²SCAN+rVV10, with Bader's analysis of the density", "program": "our DFT code", "known_error": "In our tests on ten compounds of lanthanides with 4f in the core, our DFT code's charge on the lanthanide was 0.03 to 0.08 e higher than VASP's, and no other element's differed by more."}, "notes": ["A Bader charge is not an oxidation state: in a salt it's usually smaller, and in an alloy it also counts how the atoms share the space.", "Our own script averages the atoms' charges, and gives any maximum of the density on a bond between two like atoms of a non-metal or metalloid to those atoms.", "The values leave out spin–orbit coupling.", "The remaining notes are on the crystal's structure and ground state.", "Tb and Er are calculated as trivalent, with their 4f electrons held in the core, so those moments and levels are left out. Their PAW files are pslibrary's, regenerated with an added f projector that was set by agreement with VASP.", "The gap in r²SCAN+rVV10 is typically 20 to 30% too narrow, by our tests.", "The ground state's values with spin–orbit coupling are our DFT code's without it, plus the changes that VASP finds in r²SCAN, since our DFT code can't add it with our PAW files that hold 4f electrons in the core."], "values": {"mean_charges_e": {"Tl": 0.58, "Tb": 1.87, "Er": 1.89, "Se": -1.22}, "mean_basin_volumes_Å3": {"Tl": 30.3, "Tb": 17.0, "Er": 15.7, "Se": 33.4}}, "structure": {"cell": {"a": 7.152, "b": 12.388, "c": 8.055, "beta": 107.22}, "sites": [["Tl", "2a", 0, 0, 0], ["Tl", "4g", 0, 0.3325, 0], ["Tb", "4h", 0, 0.1666, 0.5], ["Er", "2d", 0, 0.5, 0.5], ["Se", "4i", 0.239, 0, 0.7064], ["Se", "8j", 0.2335, 0.3351, 0.7055]], "relaxed_in": "r²SCAN+rVV10", "starting_structure": "a calculated one from the Alexandria database"}, "ground_state": {"method": "r²SCAN+rVV10", "program": "our DFT code", "energy_above_hull_meV_per_atom": 0, "magnetic_order_without_4f_moments": "none"}, "run_times": {"this_property": ["Our DFT code, r²SCAN+rVV10 single point with Bader charges (12 atoms, 108 k-points): 21 s on 16 vCPUs (Intel Xeon)."]}}